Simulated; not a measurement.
{"formula": "MgAu3Al2", "space_group": "P4/mmm", "property": "Mössbauer parameters", "of": {"nucleus": "197Au"}, "method": {"name": "r²SCAN", "program": "dft", "known_error": "Those of linear gold(I) were 11 to 38% too small, and those of square-planar gold(III) up to 1.9 mm/s off, most of all where the measured one is near zero."}, "notes": ["Spin–orbit coupling is left out, which can move the gradients at and beside Au. In our tests it moved some heavy elements' by next to nothing, and Bi's in Bi₂Se₃ by over half.", "The line was fitted to shifts from −1.47 to +2.45 mm/s, so one outside that range may be further off."], "caution": "The crystal's structure or ground state is in some doubt; see the notes after the results.", "values": {"sites": {"Au1": {"isomer_shift_mm_per_s": null, "quadrupole_splitting_mm_per_s": -0.64, "Vzz_1e21_V_per_m2": -6.05, "asymmetry": 0, "Vzz_axis": "along c (towards a neighbouring Au)"}, "Au2": {"isomer_shift_mm_per_s": null, "quadrupole_splitting_mm_per_s": 0.0, "Vzz_1e21_V_per_m2": -0.028, "asymmetry": 0, "Vzz_axis": "along c"}}}, "structure": {"cell": {"a": 3.216, "c": 9.607}, "sites": [["Mg", "1a", 0, 0, 0], ["Au", "1d", 0.5, 0.5, 0.5], ["Au", "2h", 0.5, 0.5, 0.1818], ["Al", "2g", 0, 0, 0.335]], "relaxed_in": "r²SCAN", "starting_structure": "a calculated one from the Alexandria database"}, "ground_state": {"method": "r²SCAN", "program": "dft", "energy_above_hull_meV_per_atom": 96, "magnetic_order": "none"}, "notes_on_the_results": {"notes": ["The parameters are for atoms at rest. Velocities are for the γ ray of 77.3 keV. The splitting has the sign of eQVzz, for the ground level's tabulated quadrupole moment Q of +547 mb (Stone, IAEA, INDC(NDS)-0833, 2021). A site's number counts its element's sites in the structure's order.", "At Au1 the isomer shift comes out as +3.55 mm/s.", "At Au2 the isomer shift comes out as +3.89 mm/s.", "By Löwdin's projections in the DFT code, Au1's d orbitals hold 9.60 electrons, and dxy + dx²−y² − (dxz + dyz)/2 − dz² is −0.01, with z along the axis of Vzz; Au2's d orbitals hold 9.69 electrons, and dxy + dx²−y² − (dxz + dyz)/2 − dz² is −0.02, with z along the axis of Vzz. These counts move charge from anions to cations, so they compare only between sites with like neighbours, and to about 0.03 electron. A positive imbalance makes Vzz more positive, but uneven p orbitals, which aren't counted, often outweigh it.", "The isomer shift is against a source in Pt, from the density at the nucleus by a straight line that is fitted to the measured shifts of 12 sites. It misses those by nearly a fifth of their range, so the shift isn't given as a value.", "The remaining notes are on the crystal's structure and ground state.", "Another structure of this formula, one built by analogy with a form of SrAu₃Al₂, in space group Pnma, lies 11 meV per atom below the crystal."]}, "run_times": {"this_property": ["r²SCAN single point with electric field gradients (6 atoms, 3,888 k-points): 83 s on 4 vCPUs (Intel Xeon).", "r²SCAN single point with electric field gradients on a coarser k-mesh as a check (6 atoms, 1,960 k-points): 33 s on 4 vCPUs (Intel Xeon).", "r²SCAN single point (6 atoms, 864 k-points): 10 s on 4 vCPUs (AMD EPYC).", "Together these used 8.4 vCPU-minutes."]}}